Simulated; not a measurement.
{"formula": "Mo2CoRh", "space_group": "Pmmm", "property": "orbital make-up of the electronic states", "method": {"name": "r²SCAN, with Löwdin's projections of the states", "program": "our DFT code", "known_error": "In our tests on 61 crystals, our DFT code and VASP agreed within 0.05 eV on a centre and 1 point on a share nine times in ten, but another choice of orbitals often changes a share by 10 to 60% of itself, and typically moves a centre by 0.1 eV, or by 0.3 for an early metal's d and 0.7 for a metal's p."}, "notes": ["Our DFT code projects the states on free atoms' orbitals, made orthogonal by Löwdin's method, and our own script averages over energy, so counts and shares are approximate.", "A shell's centre is the mean energy of the middle 80% of its filled states, over all its element's atoms, and its marks are the means around their 10% and 90% points. Its count includes its share of the bonds, so a formally empty shell has one too.", "Energies are from the Fermi level, and states are counted down to −12 eV, or −17 for Mo 4d. A shell may have gaps between its marks, so its centre is a mean and needn't be a level. Weight in a distant band can pull a mark far out, and the centre too.", "Densities of states are of both spins, and are converged to about 5%, except beside narrow peaks and in dips. Those at the Fermi level are averaged over about 0.1 eV, so beside a steep edge they take in its tail.", "The rest of the states lies in shells that aren't named, such as most elements' outer s, or in no orbital, as between the atoms. Most metals' empty p shells aren't projected on, so their neighbours' counts and shares take in part of that weight.", "The remaining notes are on the crystal's structure and ground state.", "r²SCAN puts the magnetic metals Cr, Fe and Co too low in energy beside many of their compounds, so one that has been made can seem unstable, most of all where that element is among its competing phases.", "r²SCAN can give a metal moments that are too large, or that the real one lacks, and can choose the wrong order."], "structure": {"cell": {"a": 2.711, "b": 3.789, "c": 5.385}, "sites": [["Mo", "2q", 0, 0, 0.2393], ["Co", "1f", 0.5, 0.5, 0], ["Rh", "1h", 0.5, 0.5, 0.5]], "relaxed_in": "r²SCAN", "starting_structure": "a calculated one from the Alexandria database"}, "values": {"filled_shells": {"Mo 4d": {"electrons_per_atom": 5.2, "centre_eV": -2.84, "lower_mark_eV": -5.2, "upper_mark_eV": -0.7}, "Co 3d": {"electrons_per_atom": 7.7, "centre_eV": -2.33, "lower_mark_eV": -4.3, "upper_mark_eV": -0.7}, "Rh 4d": {"electrons_per_atom": 8.2, "centre_eV": -3.26, "lower_mark_eV": -5.2, "upper_mark_eV": -1.1}}, "states_at_the_fermi_level_per_eV_per_atom": 0.52, "mean_states_per_eV_per_atom_in_ranges_from_the_fermi_level": {"−1.5 to 0 eV": 1.11, "−0.3 to 0 eV": 0.66, "0 to 0.3 eV": 0.51, "0 to 1.5 eV": 0.87}, "shares_at_the_fermi_level_percent": {"Mo 4d": 52, "Co 3d": 22, "Rh 4d": 14, "the rest": 12}, "states_at_the_fermi_level_per_eV_per_atom_of_its_element": {"Mo 4d": 0.54, "Co 3d": 0.47, "Rh 4d": 0.3}}, "ground_state": {"method": "r²SCAN", "program": "our DFT code", "energy_above_hull_meV_per_atom": 81, "magnetic_order": "antiferromagnetic"}, "notes_on_the_results": {"notes": ["Within 1.5 eV of the Fermi level the density of states, per eV and atom and averaged over about 0.1 eV, is highest (1.59) at −1.30 eV. Within 1.5 eV of the Fermi level it is lowest (0.50) at +0.10 eV."]}, "run_times": {"this_property": ["Our DFT code, r²SCAN single point with density of states (8 atoms, 468 k-points, 2,904-point k-mesh for the density of states, spin-polarised): 38 s on 16 vCPUs (Intel Xeon)."]}}